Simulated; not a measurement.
{"formula": "ZnRh2O4", "space_group": "Fd-3m", "property": "point defect", "of": {"defect": "interstitial Rh"}, "method": {"name": "r²SCAN supercell at one k-point, searched from several starting structures in PBEsol, corrected for its size, and set against HSE06's band edges", "program": "VASP 6.6.1, with our DFT code for the band edges and the permittivity, and pydefect 0.10.1 for the correction"}, "notes": ["O₂ is taken as no richer than at 1000 K and 1 bar, and all else is at 0 K.", "The remaining notes are on the crystal's structure and ground state.", "The gap of an oxide of Zn, Cd, In or tetravalent Sn in r²SCAN is often half the real one."], "caution": "Some of these results are doubtful; see the notes after them.", "structure": {"origin_choice": 2, "cell": {"a": 8.521}, "sites": [["Zn", "8a", 0.125, 0.125, 0.125], ["Rh", "16d", 0.5, 0.5, 0.5], ["O", "32e", 0.2599, 0.2599, 0.2599]], "relaxed_in": "r²SCAN", "starting_structure": "a measured one from the Crystallography Open Database"}, "values": {"host_band_gap_eV": 2.9, "stable_charges": [3, 2, 1, 0], "further_charges_may_be_stable": true, "transition_levels": [{"charges": "+3/+2", "above_valence_band_eV": 0.54, "below_conduction_band_eV": 2.37}, {"charges": "+2/+1", "above_valence_band_eV": 1.29, "below_conduction_band_eV": 1.61}, {"charges": "+1/0", "above_valence_band_eV": 1.45, "below_conduction_band_eV": 1.45}], "formation_energy_with_fermi_level_at_valence_band_top_eV": {"+3": 2.5, "+2": 3.04, "+1": 4.33, "0": 5.79, "-1": 9.4}, "formation_energy_with_fermi_level_in_mid_gap_eV": 5.79, "growth_for_these_energies": {"favours_the_defect": "most", "chemical_potentials_from_elements_at_0_K_eV": {"Rh": 0.0}, "in_equilibrium_with": ["elemental Rh"]}, "opposite_growth": {"chemical_potentials_from_elements_at_0_K_eV": {"Rh": -0.72}, "in_equilibrium_with": ["O₂ gas at 1000 K and 1 bar", "solid ZnO from the Materials Project"], "adds_to_formation_energy_eV": 0.72}, "unpaired_electrons": {"+3": 0, "+2": 1, "+1": null, "0": 1}, "capture_of_a_carrier": {"charge_before": 1, "captures": "electron", "zero_phonon_line_eV": 1.45, "relaxation_energy_eV": 0.21, "mean_phonon_energy_meV": 47, "huang_rhys_factor": null, "classical_barrier_to_nonradiative_capture_eV": 1.8, "emission_peak_if_radiative_eV": 1.24, "emission_width_at_300_K_eV": 0.28}}, "ground_state": {"method": "r²SCAN", "program": "our DFT code", "energy_above_hull_meV_per_atom": 0, "magnetic_order": "none"}, "notes_on_the_results": {"notes": ["Charges from +3 to −1 were calculated, in a supercell of 84 atoms whose images lie 10.4 Å apart. There, at one mean-value k-point, away from Γ, VASP relaxed 20 defect structures with PBEsol, and then, with r²SCAN, the best at each charge that the defect held. A relaxation stops, often at its first step in the second functional, once it is predicted to gain under 4 meV more in the first or 8 meV in the second, and that gain is counted. One that runs out of steps may have up to 50 meV left. The size correction (after Kumagai and Oba) uses a static permittivity of 11.0.", "Aligned by the mean electrostatic potential, HSE06's valence-band top lies 1.01 eV below r²SCAN's, and its conduction-band bottom 0.55 eV above r²SCAN's, whose gap is 1.34 eV with the supercell's settings. Unless it is said below, a deep level stays put while those edges move, so its depth changes by that edge's shift.", "At a charge of +3, it has 3 O at 1.93 to 2.03 Å, and one Zn atom has moved 1.6 Å away from it. At a charge of +2, with one unpaired electron and 68% of the atoms' spin on one Rh, it has 3 O at 1.96 to 2.04 Å and 1 Zn at 2.36 Å, and one Zn atom has moved 1.6 Å away from it. At a charge of +1, with two unpaired electrons and 53% of the atoms' spin on one Rh, it has 2 O at 1.92 to 1.98 Å, and one Zn atom has moved 1.2 Å away from it. At a charge of 0, with one unpaired electron and 65% of the atoms' spin on one Rh, it has 2 O at 1.94 Å, and one Zn atom has moved 1.1 Å away from it.", "At a charge of −1 it or the atoms near it can rearrange, but the best such structure that was found misses being stable by 0.72 eV where it comes nearest: it has 4 O at 2.10 to 2.33 Å and 2 Zn at 2.26 to 2.31 Å.", "At a charge of +1 the defect can capture an electron from the conduction-band bottom, which frees 1.45 eV. The atoms then move, by 2.7 amu^½ Å in mass-weighted distance, and give 0.21 eV to phonons, so the emission peaks at 1.24 eV. Of that relaxation, 0.08 eV is the correction for the cell's size, mostly for the ions' polarisation beyond it. The motion and its forces are only those within the cell. By the forces that set off that motion, the phonons' mean energy is 47 meV, and so the Huang–Rhys factor is 4.5. That makes the band 0.24 eV wide at half its height in the cold, and 0.28 eV at 300 K. The two states' parabolas cross 1.8 eV up, which is the classical barrier to capture without light. Any error in HSE06's gap passes into these energies. Stiff modes rule the phonons' mean energy, and far softer ones the atoms' motion, so that Huang–Rhys factor can't be trusted. This isn't the light of a transition within Rh's own d or f shells, which wasn't calculated. In our tests in GaN, this method's emission peaks were 0.15 to 0.9 eV too low.", "Where Rh has a partly filled d or f shell, its levels are less sure, since r²SCAN misplaces such a shell. The spin isn't settled, since with no unpaired electrons the charge of +1 lies only about 0.01 eV higher than with two.", "The size correction reaches 1.9 eV, so the energy at a charge of +3 is less sure. The level (+3/+2) lies inside r²SCAN's own valence band, and would leave the gap if it moved with that edge to HSE06's. The charge +1 is stable by only 0.08 eV, which is within this method's error, so it may not be stable at all. No charge more positive than +3 was calculated, though it may reach one, so a level may be missing, and the formation energy too high. Each charge's spin was chosen at a k-point that splits degenerate levels, and in PBEsol unless another came close there, so a higher one may be the true one. Only its likeliest places were calculated, so a lower one may have been missed. Only the nearest neighbours are listed, so longer bonds may be left out. In such a compound of Rh, HSE06's gap may be too wide as well as too narrow, and the levels' depths err with it. The edges' error also passes into the formation energies of charged states, and of those with a shallow or localised carrier."], "on_the_method": {"known_error": "This sort of defect wasn't checked systematically, but donors' levels deeper than 0.1 eV were 0.4 eV from measured ones on average, and anion vacancies' 0.6 eV; formation energies were 0.5 eV off for Schottky and Frenkel pairs, nearly all in halides, and a like calculation of neutral oxygen vacancies was 0.8 eV off."}}, "run_times": {"this_property": ["Our DFT code, r²SCAN single point (14 atoms, 4×4×4 k-mesh): 4 s on 4 vCPUs (AMD EPYC 9R14).", "Our DFT code, HSE06 single point with band energies (14 atoms, 5×5×5 k-mesh, bands at 3 k-points): 57 s on 16 vCPUs (AMD EPYC).", "Our DFT code, r²SCAN single point with band energies (14 atoms, 5×5×5 k-mesh, bands at 4 k-points): 7 s on 4 vCPUs (AMD EPYC).", "Our DFT code, r²SCAN DFPT Γ-point phonons, permittivity and Born charges with their ground state (14 atoms, 5×5×5 k-mesh, further k-points of its own for the field's response): 37 s on 16 vCPUs (AMD EPYC).", "pydefect, finite-size charge corrections, 23 runs: 2 to 4 s each on 4 vCPUs, summing to 63 s.", "Its runs, timed or not, include those on the perfect crystal, and any on an element, but not those behind its hull of competing phases."]}}